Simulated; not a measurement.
{"formula": "Ni2IBr3", "space_group": "P-3m1", "property": "magnetic ground state among collinear orders", "method": {"name": "r²SCAN+U+rVV10 (U = 2.4 eV on Ni)", "program": "dft", "known_error": "On oxides and halides with a U in our tests, it told rightly whether a magnet has a net moment or is an antiferromagnet in 158 of 184, missed measured ordered moments by 0.3 μB on average, and gave an order to 10 of 11 that really have none. Its competing phases and elements may have used any of our builds. Put on one zero, their energies agreed within 0.13 meV per atom in nine of ten, but about one magnetic run in fifty ended in another state."}, "notes": ["The moments are spins alone, and a site's is that within a sphere whose radius is about 0.4 of its atom's shortest bond.", "A label such as Ni1 counts that element's sites, in the structure's order.", "The values with spin–orbit coupling rest on a further run, with no atom moved and the spins started along c. All the others leave it out.", "In our tests on five chlorides and bromides, the gap in r²SCAN with a U was up to 1.5 eV too narrow.", "With spin–orbit coupling a gap in r²SCAN+U+rVV10 is usually too narrow, so it needn't be nearer the real one than the gap without."], "caution": "Some of these results are doubtful; see the notes after them.", "values": {"magnetic_order": "antiferromagnetic", "kind_of_order_is_decided_in_this_method": true, "net_moment_μB_per_formula_unit": 0.0, "site_moments_μB": {"Ni1": [1.63, -1.63], "Ni2": [1.58, -1.58], "I": [0.15, -0.15], "Br": [0.14, -0.14]}, "with_spin_orbit": {"sizes_of_spin_moments_μB": {"Ni": 1.59, "I": 0.15}}, "without_it_on_the_same_k_points": {"sizes_of_spin_moments_μB": {"Ni": 1.6, "I": 0.15}}, "list_of_orders": [{"order": "the ground state's order (spins opposed in none of the Ni1–Ni2 pairs at 3.73 Å, all of the Ni1–Ni1 pairs at 6.34 Å and none of the Ni1–Ni2 pairs at 6.47 Å)", "energy_meV_per_magnetic_atom": -3.3}, {"order": "parallel spins", "energy_meV_per_magnetic_atom": 0}, {"order": "spins opposed in 1/3 of the Ni1–Ni2 pairs at 3.73 Å, none of the Ni1–Ni1 pairs at 6.34 Å and 2/3 of the Ni1–Ni2 pairs at 6.47 Å", "energy_meV_per_magnetic_atom": 4.0}, {"order": "spins opposed in all of the Ni1–Ni2 pairs at 3.73 Å, none of the Ni1–Ni1 pairs at 6.34 Å and all of the Ni1–Ni2 pairs at 6.47 Å", "energy_meV_per_magnetic_atom": 7.9}]}, "structure": {"cell": {"a": 7.465, "c": 6.326}, "sites": [["Ni", "1a", 0, 0, 0], ["Ni", "3e", 0.5, 0, 0], ["I", "2d", "1/3", "2/3", 0.2598], ["Br", "6i", 0.1667, 0.8333, 0.7786]], "relaxed_in": "r²SCAN+U+rVV10 (U = 2.4 eV on Ni)", "starting_structure": "a calculated one from the Alexandria database"}, "ground_state": {"method": "r²SCAN+U+rVV10", "program": "dft", "energy_above_hull_meV_per_atom": 10}, "notes_on_the_results": {"notes": ["By their coarse meshes of k-points, the list's energies can be several meV off.", "Spins are parallel out to 3.73 Å, and opposed in all of the Ni1–Ni1 pairs at 6.33 Å and in all of the Ni2–Ni2 pairs at 6.33 Å. The spins form alternating (001) layers, 6.3 Å apart.", "This is the lowest state found from 15 collinear starts. The list's distances and energies, per Ni, are from rougher runs with fewer k-points, on the structure relaxed from parallel spins. With the two compared states relaxed and with the full k-points, this state lies 3.4 meV per Ni below parallel spins. The list leaves out further states, from +4.8 up.", "The ground state's band edges weren't searched for again with spin–orbit coupling, so its gap with that may be too wide."]}}